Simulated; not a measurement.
{"formula": "Ag7Au", "space_group": "Fm-3m", "property": "relaxed structure and formation energy", "method": {"name": "r²SCAN", "program": "dft", "known_error": "On alloys and other crystals with few anions or none in our tests, it missed measured formation enthalpies by 0.05 eV per atom and volumes by 1.5% on average. Its competing phases and elements may have used any of our builds. Put on one zero, their energies agreed within 0.13 meV per atom in nine of ten, but about one magnetic run in fifty ended in another state."}, "notes": ["A learned potential took the relaxation's first steps, and DFT finished it. No distortion of lower symmetry was looked for, except any that an order of spins or orbitals brings, so the crystal may be unstable against one.", "The values with spin–orbit coupling rest on a further run, with no atom moved. All the others leave it out.", "The hull is built from a list of measured and predicted phases of these elements, in the same method. Most of those were relaxed by a learned potential and then loosely by DFT, which in a few left the potential's cell as it was.", "In our tests the cohesive energies of 22 transition metals missed by 0.4 eV per atom on average, and a compound carries its elements' errors in proportion.", "The states at the Fermi level are averaged over about 0.1 eV.", "A label such as Ag1 counts that element's sites, in the structure's order.", "The formation energy is relative to fcc Ag and fcc Au.", "Our list of phases has no other structure of this formula, so none was compared."], "structure": {"cell": {"a": 8.211}, "sites": [["Ag", "4a", 0, 0, 0], ["Ag", "24d", 0, 0.25, 0.25], ["Au", "4b", 0.5, 0.5, 0.5]], "relaxed_in": "r²SCAN", "before_relaxation": {"source": "a calculated one from the Alexandria database", "space_group": "Fm-3m", "cell": {"a": 8.315}, "sites": [["Ag", "4a", 0, 0, 0], ["Ag", "24d", 0, 0.25, 0.25], ["Au", "4b", 0.5, 0.5, 0.5]]}}, "values": {"formation_energy_eV_per_atom": -0.032, "energy_above_hull_meV_per_atom": 1, "cohesive_energy_eV_per_atom": 2.97, "band_gap_eV": 0.0, "states_at_fermi_level_per_eV_per_atom": 0.24, "unenhanced_sommerfeld_coefficient_mJ_per_K2_per_mol_of_atoms": 0.58, "density_g_per_cm3": 11.42, "volume_Å3_per_atom": 17.3, "magnetic_order": "none", "formation_energy_with_spin_orbit_eV_per_atom": -0.031, "band_gap_with_spin_orbit_eV": 0.0, "states_at_fermi_level_with_spin_orbit_per_eV_per_atom": 0.25, "dimensions_of_bonding": 3, "is_polar": false, "nearest_neighbours_Å": {"Ag–Ag": 2.9, "Ag–Au": 2.9}, "neighbours": {"Ag1": "12 Ag at 2.90 Å [cuboctahedron]", "Ag2": "10 Ag at 2.90 Å and 2 Au at 2.90 Å [cuboctahedron]", "Au": "12 Ag at 2.90 Å [cuboctahedron]"}, "lowest_mixture_of_other_formulas": [{"formula": "Ag8Au", "space_group": "I4/mmm", "share_of_atoms": 0.9, "formation_energy_eV_per_atom": -0.03, "structure_is_from": "Alexandria"}, {"formula": "Ag3Au", "space_group": "Pm-3m", "share_of_atoms": 0.1, "formation_energy_eV_per_atom": -0.059, "structure_is_from": "the Materials Project"}], "energy_above_that_mixture_meV_per_atom": 1}, "notes_on_the_results": {"notes": ["The relaxed crystal is itself among the listed phases, one from Alexandria.", "No lower state came from starting with parallel spins.", "Its electrons could fill whole bands, but these overlap the next by at least 1.60 eV."]}, "run_times": {"relaxation_and_ground_state": ["The learned potential PET-MAD, first guess at the structure, which DFT may not use (8 atoms): 20 s on 4 vCPUs (AMD EPYC).", "r²SCAN single point, 5 runs (8 atoms): from 3 s (6×6×6 k-mesh, light settings) to 14 s (6×6×6 k-mesh, spin-polarised, light settings) on 4 vCPUs, summing to 41 s.", "r²SCAN relaxation (8 atoms, 7×7×7 k-mesh, 4 steps): 7 s on 4 vCPUs (AMD EPYC 9R45).", "r²SCAN single point with band energies (8 atoms, 7×7×7 k-mesh, bands at 72 k-points): 9 s on 4 vCPUs (AMD EPYC 9R45).", "r²SCAN single point with density of states (8 atoms, 5×5×5 k-mesh, 10×10×10 k-mesh for the density of states): 16 s on 4 vCPUs (Intel Xeon Platinum 8175M).", "r²SCAN+SOC single point with density of states (8 atoms, 5×5×5 k-mesh, 10×10×10 k-mesh for the density of states): 6 s on 16 vCPUs (Intel Xeon 6975P-C).", "Together these used 7.8 vCPU-minutes."]}}